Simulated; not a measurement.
{"formula": "Cs5AgBi2", "space_group": "R-3m", "property": "effective masses", "method": {"name": "r²SCAN+rVV10 without spin–orbit coupling or phonons, as the bare bands' conductivity masses, averaged over each edge's carriers at 300 K", "program": "The DFT code and BoltzTraP2 26.3.1", "known_error": "Without spin–orbit coupling, masses in compounds of Tl, Pb, Bi, Po or At can be far off, and in our tests on two lead chalcogenides were about four times the measured ones or more."}, "notes": ["A carrier's mass is the harmonic mean over directions.", "The distance to the next band is the least at one k-point, among the states within 0.1 eV of the edge.", "Spin–orbit coupling on its heavy atoms can change the masses markedly.", "Coordinates of k are in the reciprocal axes of the conventional cell.", "The remaining notes are on the crystal's structure and ground state.", "With spin–orbit coupling a gap in r²SCAN+rVV10 is usually too narrow, so it needn't be nearer the real one than the gap without."], "caution": "The crystal's structure or ground state is in some doubt; see the notes after the results.", "values": {"electron_mass_mₑ": 0.2, "electron_masses_by_direction_mₑ": {"in the ab plane": 0.2, "along c": 0.19}, "electron_density_of_states_mass_mₑ": 0.19, "effective_density_of_conduction_states_at_300_K_per_cm3": 2.1e+18, "conduction_bottom_at": "Γ", "distance_to_the_next_conduction_band_eV": 0.78, "hole_mass_mₑ": 0.99, "hole_masses_by_direction_mₑ": {"in the ab plane": 1.0, "along c": 0.97}, "hole_density_of_states_mass_mₑ": 2.0, "effective_density_of_valence_states_at_300_K_per_cm3": 7.4e+19, "valence_top_at": "zone-boundary point k = (0.5, 0, 0.5)", "distance_to_the_next_valence_band_eV": 0.25}, "structure": {"cell": {"a": 6.504, "c": 30.578}, "sites": [["Cs", "3a", 0, 0, 0], ["Cs", "6c", 0, 0, 0.1385], ["Cs", "6c", 0, 0, 0.2836], ["Ag", "3b", 0, 0, 0.5], ["Bi", "6c", 0, 0, 0.4104]], "relaxed_in": "r²SCAN+rVV10", "starting_structure": "a calculated one from the Alexandria database"}, "ground_state": {"method": "r²SCAN+rVV10", "program": "dft", "energy_above_hull_meV_per_atom": 0, "magnetic_order": "none"}, "notes_on_the_results": {"notes": ["The remaining notes are on the crystal's structure and ground state.", "At its size, the gap in r²SCAN+rVV10 is typically 20 to 40% too narrow, by our tests, and can be under half the real one."]}, "run_times": {"this_property": ["r²SCAN+rVV10 single point with band energies, 2 runs (8 atoms, 64 k-points): 11 s (bands at 34 k-points) and 19 s (bands at 28 k-points) on 4 vCPUs (Intel Xeon).", "r²SCAN+rVV10 single point with band energies, 4 runs (8 atoms, 64 k-points): from 10 s (bands at 179 k-points) to 30 s (bands at 320 k-points) on 16 vCPUs, summing to 74 s.", "BoltzTraP2, band interpolation and Boltzmann transport (8 atoms, 5 bands, 380 irreducible k-points): 20 s on 4 vCPUs (AMD EPYC).", "Together these used 23 vCPU-minutes."]}}